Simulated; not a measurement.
{"material": "amorphous Sb₃₀Ga₂₃Te₄₇", "nominal_atomic_percent": {"Ga": 23.0, "Sb": 30.0, "Te": 47.0}, "how_its_cells_were_made": "A learned potential (a NEP) cooled 6 melts of about 100 atoms (starting temperature 1200 K) at 0.7 K/ps, under 0.3 GPa, and another, PET-MAD, annealed them. VASP, in r²SCAN+rVV10 without spin, then relaxed each glass's atoms and volume at 0 K. The melts were cooled under a load, which was chosen to bring six trial glasses near their measured densities. So fast a quench leaves more disorder than a real glass has, and the composition may really crystallise or unmix.", "cell": "Number 1 of 6. One cell's values scatter about the glass's.", "atoms_in_the_cell": {"Ga": 23, "Sb": 29, "Te": 46}, "structure": {"method": "A learned potential's quench, last relaxed in r²SCAN+rVV10 by our DFT code.", "cubic_cell_side_angstrom": 14.744, "positions_angstrom": {"Ga": [[5.82, 10.77, 5.69], [13.02, 11.58, 4.01], [3.74, 11.99, 9.04], [8.53, 14.64, 2.6], [0.73, 8.44, 5.16], [12.86, 7.34, 8.55], [2.33, 14.27, 2.73], [7.38, 3.46, 2.28], [11.67, 14.23, 8.64], [9.59, 11.26, 5.02], [5.25, 4.3, 7.05], [10.55, 7.35, 11.85], [7.73, 11.4, 9.18], [7.57, 5.97, 4.5], [0.04, 13.33, 10.84], [5.94, 6.48, 0.3], [11.32, 10.64, 10.75], [11.84, 11.95, 14.36], [14.12, 4.78, 0.16], [13.45, 8.45, 1.41], [1.31, 5.6, 3.13], [14.18, 11.69, 13.62], [5.74, 11.96, 2.59]], "Sb": [[4.36, 8.45, 14.14], [5.45, 4.52, 13.13], [12.56, 5.35, 6.84], [0.87, 3.06, 3.91], [0.68, 4.89, 6.79], [5.45, 10.68, 12.52], [4.29, 8.27, 8.86], [2.64, 1.69, 9.14], [9.14, 4.25, 0.33], [7.93, 13.16, 13.26], [2.58, 9.7, 1.77], [9.0, 4.86, 8.1], [0.01, 2.87, 8.75], [6.44, 2.85, 10.53], [8.88, 9.74, 2.81], [14.35, 0.02, 5.92], [11.9, 10.4, 6.06], [3.95, 0.92, 6.66], [10.15, 3.93, 11.99], [12.66, 14.19, 3.68], [2.45, 1.96, 1.6], [4.65, 0.69, 11.52], [11.52, 3.57, 8.95], [1.78, 6.74, 8.81], [0.06, 0.98, 0.1], [10.98, 5.13, 2.48], [10.63, 14.26, 13.64], [2.3, 13.64, 5.34], [0.64, 4.68, 11.04]], "Te": [[8.02, 12.39, 1.26], [7.22, 2.56, 7.68], [12.2, 6.62, 0.02], [10.64, 8.63, 9.15], [10.31, 1.14, 1.13], [13.25, 12.48, 7.42], [1.78, 5.67, 0.55], [0.86, 10.8, 4.0], [3.92, 4.45, 9.29], [8.23, 5.64, 10.71], [6.3, 6.65, 6.71], [6.27, 1.2, 2.71], [9.57, 13.88, 4.93], [5.62, 5.42, 2.71], [5.74, 13.21, 4.86], [10.9, 1.46, 7.19], [11.8, 10.47, 1.91], [13.0, 0.4, 10.7], [8.01, 10.07, 6.9], [1.65, 13.57, 8.79], [1.4, 13.5, 13.07], [13.68, 3.22, 12.83], [4.07, 6.68, 11.94], [5.93, 9.42, 3.38], [3.25, 2.73, 13.02], [9.88, 12.75, 10.0], [8.4, 6.97, 14.57], [13.96, 10.81, 10.99], [3.11, 10.19, 10.9], [0.58, 9.39, 14.49], [2.9, 7.12, 4.58], [7.25, 9.41, 10.83], [3.63, 12.34, 1.08], [3.9, 3.2, 5.07], [5.96, 13.31, 9.12], [9.01, 3.7, 4.43], [13.37, 6.67, 11.02], [14.72, 13.4, 1.77], [0.14, 8.9, 7.72], [13.74, 7.06, 3.66], [6.1, 0.44, 13.96], [13.34, 3.02, 2.07], [8.91, 1.54, 11.3], [9.75, 7.4, 4.2], [3.55, 10.29, 6.95], [10.36, 10.13, 13.11]]}}, "density": {"method": "The volume that VASP's r²SCAN+rVV10 gave after the learned potential's quench.", "known_error": "It was about 4% under the measured density in 32 chalcogenide glasses and films.", "g_per_cm3": 5.7}, "thermal_conductivity": {"method": "Calculated by the harmonic theory of Allen and Feldman, in r²SCAN+rVV10 without spin, by our plane-wave PAW DFT code. That relaxed the cell's atoms again at its volume, to 0.003 eV/Å, and found its force constants by perturbation theory, at 420 eV and Γ. They were interpolated to 4×4×4 wavevectors, with the long-ranged forces of the Born charges. A mode's diffusivity sums its couplings to the others by the heat flux, and we gave that sum's delta function a Gaussian's standard deviation of 0.33 meV, which is four spacings of the lower half of the modes. The modes have Bose–Einstein statistics, and the structure is frozen at every temperature. Anharmonicity, the long free paths of sound waves, any electrons' heat and a film's interfaces are left out.", "known_error": "It usually reads low, and it failed its check on changes. For about 35 chalcogenide glasses and films at room temperature, it gave a median of about 0.75 of the measured value, and 0.6 to 1.15 for eight in ten. Most bulk selenides read about 0.7, as did Ge₂Sb₂Te₅, the best-measured film, while one laboratory's films and two Te-rich glasses mostly read high. It followed the changes among bulk Ge–Ga–Se glasses, but among like tellurides it did worse than assuming none. Other temperatures are unchecked, and many such glasses soften or crystallise below 600 K.", "at_300_k_w_per_m_k": 0.157, "along_x_y_and_z_at_300_k_w_per_m_k": [0.161, 0.157, 0.152], "by_temperature_w_per_m_k": {"100 K": 0.146, "150 K": 0.153, "200 K": 0.155, "250 K": 0.156, "300 K": 0.157, "400 K": 0.158, "500 K": 0.158, "600 K": 0.158}}, "dielectric_response": {"method": "Perturbation theory in r²SCAN+rVV10 by our DFT code, on one shifted k-point, with the ions' part from the harmonic modes at Γ. One soft mode can dominate that part in a cell.", "known_error": "These weren't checked against measurements, and defect levels in a quenched cell's gap can inflate them. In 99 chalcogenide cells the electronic constant was a median 6% above that of a method in VASP, and the static one 9%. In this cell, the program warned that the k-points may be too few for this response.", "electronic_dielectric_constant": 18.0, "static_dielectric_constant": 35.3, "mean_born_charges_e": {"Ga": 2.39, "Sb": 1.59, "Te": -2.2}}, "run_times": ["r²SCAN+rVV10 relaxation, perturbation theory with a field and Allen–Feldman sums in our DFT code (98 atoms): 3,879 s on 16 vCPUs (AMD EPYC)."]}